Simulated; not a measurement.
{"formula": "BaMo3O10", "space_group": "P2_1/c", "property": "point defect", "of": {"defect": "Mn on Mo's site", "site": ["Mo", "4e", 0.3479, 0.6276, 0.4148]}, "method": {"name": "HSE06 supercell at one k-point, with the atoms held where r²SCAN left them after a search in PBEsol, and corrected for its size", "program": "VASP 6.6.1, with our DFT code for the band gap and the permittivities, and pydefect 0.10.1 for the correction", "known_error": "Twelve levels of V to Ni in five semiconductors, none an oxide or halide, lay 0.2 eV too near the valence band on average and up to 0.75."}, "notes": ["VASP then ran HSE06 on five of the defect's structures and on the perfect cell, with the atoms held. Those are the states that were stable in r²SCAN or might become so, with any other spin that lay lowest in PBEsol but that neither of the two could hold, and the hybrid hasn't tested any other charge. The valence-band top is the perfect cell's highest level, moved by r²SCAN's step from its k-point to the true top, and the gap of 3.8 eV is HSE06's by our DFT code.", "Only the nearest neighbours are listed, so longer bonds may be left out.", "In such a compound of Mo, HSE06's gap may be too wide as well as too narrow, and the levels' depths err with it.", "The remaining notes are on the crystal's structure and ground state.", "The gap in r²SCAN is typically 20 to 30% too narrow, by our tests."], "caution": "Some of these results are doubtful; see the notes after them.", "values": {"host_band_gap_eV": 3.76, "stable_charges": [1, 0, -1, -2], "transition_levels": [{"charges": "+1/0", "above_valence_band_eV": 1.25, "below_conduction_band_eV": 2.51}, {"charges": "0/-1", "above_valence_band_eV": 2.23, "below_conduction_band_eV": 1.54}, {"charges": "-1/-2", "above_valence_band_eV": 2.54, "below_conduction_band_eV": 1.22}]}, "structure": {"cell": {"a": 7.064, "b": 7.571, "c": 15.137, "beta": 106.35}, "sites": [["Ba", "4e", 0.1779, 0.1278, 0.3165], ["Mo", "4e", 0.2818, 0.137, 0.6002], ["Mo", "4e", 0.3296, 0.6473, 0.6348], ["Mo", "4e", 0.3479, 0.6276, 0.4148], ["O", "4e", 0.1069, 0.1468, 0.6607], ["O", "4e", 0.111, 0.6113, 0.6617], ["O", "4e", 0.1466, 0.1297, 0.4877], ["O", "4e", 0.189, 0.6152, 0.3066], ["O", "4e", 0.1961, 0.6359, 0.4909], ["O", "4e", 0.3439, 0.6128, 0.1195], ["O", "4e", 0.3663, 0.1205, 0.1149], ["O", "4e", 0.4332, 0.6394, 0.9157], ["O", "4e", 0.4318, 0.1128, 0.929], ["O", "4e", 0.4954, 0.135, 0.7577]], "relaxed_in": "r²SCAN", "starting_structure": "a calculated one from the Alexandria database"}, "ground_state": {"method": "r²SCAN", "program": "our DFT code", "energy_above_hull_meV_per_atom": 6, "magnetic_order": "none"}, "notes_on_the_results": {"notes": ["Charges from +1 to −3 were calculated, in a supercell of 112 atoms whose images lie 10.4 Å apart. There, at one mean-value k-point, away from Γ, VASP relaxed 32 defect structures with PBEsol, and then, with r²SCAN, the best at each charge that the defect held. A relaxation stops, often at its first step in the second functional, once it is predicted to gain under 4 meV more in the first or 8 meV in the second, and that gain is counted. One that runs out of steps may have up to 50 meV left. The size correction (after Kumagai and Oba) uses a static permittivity of 10 to 39 by axis. Of three sites it is on the one that is lowest at a charge of +1, by 0.48 and 0.55 eV in PBEsol. Its other charges were started only there, and on another site its levels may differ.", "As the Fermi level rises through the gap, the defect's charge goes from +1 to 0, then −1, then −2. (+1/0) lies 1.25 eV above the valence-band top and 2.51 eV below the conduction-band bottom. (0/−1) lies 2.23 eV above the valence-band top and 1.54 eV below the conduction-band bottom. (−1/−2) lies 2.54 eV above the valence-band top and 1.22 eV below the conduction-band bottom.", "Counting from the valence-band top, the study from r²SCAN's energies, in the same gap, has (+1/0) at 1.78 eV; (0/−1) at 2.68 eV; (−1/−2) at 2.87 eV.", "At a charge of +1, it has 4 O at 1.58 to 1.63 Å, where Mo had 4 O at 1.71 to 1.91 Å, and lies 0.4 Å off the site. At a charge of 0, with one unpaired electron and 81% of the atoms' spin on one Mn, it has 4 O at 1.60 to 1.69 Å, where Mo had 4 O at 1.71 to 1.91 Å, and lies 0.3 Å off the site. At a charge of −1, with two unpaired electrons and 86% of the atoms' spin on one Mn, it has 5 O at 1.62 to 1.89 Å, where Mo had 4 O at 1.71 to 1.91 Å. At a charge of −2, with three unpaired electrons and 90% of the atoms' spin on one Mn, it has 5 O at 1.70 to 2.04 Å, where Mo had 5 O at 1.71 to 2.19 Å, and lies 0.3 Å off the site.", "In HSE06 some of the charge is in a band at a charge of −3, so that state is left out.", "At a charge of −2, HSE06 leaves a force of 1.2 eV/Å, net of any in the perfect cell, on an atom, so that state might gain up to some tenths of an eV by relaxing.", "At a charge of −3 at least one starting structure didn't settle, or rearranged the whole cell, and is left out. Where Mn has a partly filled d or f shell, its levels are less sure, since its structures and spins come from semilocal functionals, and a hybrid too can misplace such a shell."]}, "run_times": {"this_property": ["Our DFT code, r²SCAN single point (56 atoms, 18 k-points): 12 s on 16 vCPUs (AMD EPYC).", "Our DFT code, HSE06 single point with band energies (56 atoms, 18 k-points, bands at 2 k-points): 11 min on 32 vCPUs (AMD EPYC).", "Our DFT code, r²SCAN single point with band energies (56 atoms, 24 k-points, bands at 4 k-points): 20 s on 16 vCPUs (AMD EPYC).", "Our DFT code, r²SCAN DFPT Γ-point phonons, permittivity and Born charges with their ground state (56 atoms, 24 k-points, further k-points of its own for the field's response): 6.3 min on 16 vCPUs (AMD EPYC).", "pydefect, finite-size charge corrections, 36 runs: 2 to 4 s each on 4 vCPUs, summing to 97 s.", "Its runs, timed or not, include those on the perfect crystal, and the semilocal search for the defect's structures."]}}